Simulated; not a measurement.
{"material": "amorphous Ti₆₈Bi₃₂ oxide", "nominal_atomic_percent": {"Bi": 11.27, "O": 64.79, "Ti": 23.94}, "how_its_cells_were_made": "The learned potential PET-MAD-S 1.6 cooled 6 melts of about 100 atoms (starting temperature 3400 to 3700 K) at 75 to 82 K/ps, with its pressure corrected to DFT's, to 45% of their starting temperature, and then to 300 K in a few ps. VASP, in r²SCAN+rVV10 without spin, then relaxed each glass's atoms and volume at 0 K. Springs kept the hot anions from pairing. So fast a quench leaves more disorder than a real glass has, and the composition may really crystallise or unmix.", "cell": "Number 4 of 5. One cell's values scatter about the glass's.", "atoms_in_the_cell": {"Bi": 10, "O": 63, "Ti": 24}, "structure": {"method": "A learned potential's quench, last relaxed in r²SCAN+rVV10 by our DFT code.", "cubic_cell_side_angstrom": 10.679, "positions_angstrom": {"Bi": [[5.63, 4.87, 7.99], [3.81, 7.83, 9.15], [8.37, 5.85, 6.08], [1.31, 3.87, 9.29], [5.85, 9.93, 0.77], [2.12, 5.31, 5.89], [2.19, 5.38, 1.76], [4.92, 3.31, 0.71], [0.68, 9.23, 6.93], [2.34, 9.29, 1.16]], "O": [[7.98, 9.03, 8.17], [10.33, 9.2, 3.15], [0.51, 7.62, 5.43], [0.07, 9.03, 0.34], [7.68, 4.17, 7.53], [6.29, 3.12, 9.38], [6.64, 1.69, 4.81], [0.66, 3.46, 5.49], [8.73, 1.52, 10.22], [6.31, 0.27, 9.64], [9.06, 7.04, 10.23], [1.97, 7.77, 2.99], [2.93, 9.57, 5.52], [4.83, 8.17, 7.18], [9.74, 4.32, 1.95], [9.69, 2.24, 3.16], [3.88, 4.22, 5.21], [9.75, 7.08, 2.02], [5.29, 2.73, 6.93], [2.36, 9.35, 8.36], [7.47, 2.55, 2.07], [0.33, 7.48, 8.23], [0.72, 0.59, 4.96], [4.4, 0.26, 7.56], [8.95, 2.31, 5.53], [10.11, 10.45, 9.06], [4.18, 7.81, 1.62], [1.57, 3.43, 2.76], [6.01, 7.92, 10.56], [3.67, 6.66, 4.67], [2.53, 5.08, 8.0], [8.57, 10.55, 4.38], [8.06, 9.48, 0.01], [8.72, 4.52, 4.34], [7.51, 1.38, 7.86], [0.37, 5.46, 10.46], [8.68, 4.01, 10.42], [3.95, 1.9, 9.41], [2.68, 3.71, 0.35], [1.77, 0.61, 10.44], [6.99, 6.49, 8.4], [8.22, 7.7, 4.9], [4.92, 5.45, 10.47], [6.7, 10.07, 6.07], [7.55, 8.97, 2.49], [9.6, 0.34, 6.8], [3.52, 9.88, 3.01], [3.98, 9.71, 10.25], [2.09, 7.38, 10.58], [7.26, 5.8, 1.28], [6.05, 3.82, 3.94], [9.98, 2.89, 8.01], [1.37, 0.63, 2.6], [4.32, 5.03, 2.26], [3.72, 1.65, 1.65], [5.36, 8.99, 4.45], [3.74, 1.43, 4.77], [6.27, 5.72, 5.79], [5.75, 6.86, 3.22], [0.23, 2.28, 0.58], [0.59, 5.58, 3.75], [9.54, 0.25, 1.62], [1.56, 1.29, 7.63]], "Ti": [[7.29, 9.05, 4.36], [7.75, 2.9, 3.9], [10.55, 0.42, 10.65], [7.99, 0.76, 6.01], [2.76, 0.49, 8.75], [10.6, 1.94, 6.56], [2.0, 2.05, 1.53], [2.56, 0.19, 4.26], [0.32, 7.49, 3.65], [0.33, 7.34, 9.97], [8.21, 10.62, 9.03], [5.18, 5.5, 4.29], [4.05, 8.05, 3.5], [10.6, 3.88, 3.79], [9.01, 5.62, 0.9], [5.49, 1.53, 8.46], [7.57, 7.79, 9.43], [4.8, 9.59, 6.24], [9.08, 2.63, 1.14], [10.21, 0.39, 3.5], [8.24, 3.05, 8.86], [4.99, 2.66, 5.16], [9.16, 8.9, 1.56], [5.5, 6.43, 1.23]]}}, "density": {"method": "The volume that VASP's r²SCAN+rVV10 gave after the learned potential's quench.", "known_error": "It was 4% from the measured density (root mean square) in 45 oxide glasses and dense films.", "g_per_cm3": 5.79}, "thermal_conductivity": {"method": "Calculated by the harmonic theory of Allen and Feldman, in r²SCAN+rVV10 without spin, by our plane-wave PAW DFT code. That relaxed the cell's atoms again at its volume, to 0.003 eV/Å, and found its force constants by perturbation theory, at 500 eV and Γ. They were interpolated to 4×4×4 wavevectors, with the long-ranged forces of the Born charges. A mode's diffusivity sums its couplings to the others by the heat flux, and we gave that sum's delta function a Gaussian's standard deviation of 1.2 meV, which is four spacings of the lower half of the modes. The modes have Bose–Einstein statistics, and the structure is frozen at every temperature. Anharmonicity, the long free paths of sound waves, any electrons' heat and a film's interfaces are left out.", "known_error": "It usually reads low, and it failed its check on films. For about 55 bulk oxide glasses at room temperature, it gave a median 0.8 of the measured value, and 0.65 to 1.1 for eight in ten. About a quarter of those were measured as diffusivities, which we multiplied by our own heat capacities. For 19 oxide and nitride films the median was 0.8 too, but that range was 0.5 to 1.6, and it predicted the changes between one laboratory's films no better than assuming none. In–Zn and In–Ga–Zn oxides read 0.45 to 0.75, and no oxide of Hf or Zr could be checked. Other temperatures are nearly unchecked, and the cold values can be much lower still, as Si₃N₄'s was at 100 K.", "at_300_k_w_per_m_k": 0.955, "along_x_y_and_z_at_300_k_w_per_m_k": [0.98, 0.956, 0.93], "by_temperature_w_per_m_k": {"100 K": 0.421, "150 K": 0.624, "200 K": 0.774, "250 K": 0.88, "300 K": 0.955, "400 K": 1.05, "500 K": 1.1, "600 K": 1.13}}, "dielectric_response": {"method": "Perturbation theory in r²SCAN+rVV10 by our DFT code, on a shifted 2×2×2 mesh, with the ions' part from the harmonic modes at Γ. One soft mode can dominate that part in a cell.", "known_error": "These weren't themselves checked against measurements. In 356 oxide cells both constants were a median 2% above those of a method in VASP, whose static constant erred by about 25% against measured oxides. That one was 1.6 to 1.8 times too high for five of nine films with much La or Zr, and only 0.4 to 0.6 of the four highest measured constants, those of Nb₂O₅, SrTa₂O₆, LaLuO₃ and a bismuth borate.", "electronic_dielectric_constant": 5.74, "static_dielectric_constant": 39.3, "mean_born_charges_e": {"Bi": 4.61, "O": -2.75, "Ti": 5.3}}, "notes_on_the_results": {"remarks": ["One melt gave no relaxation. The relaxation stalled."]}, "run_times": ["r²SCAN+rVV10 relaxation, perturbation theory with a field and Allen–Feldman sums in our DFT code (97 atoms): 568 s on 16 vCPUs (AMD EPYC)."]}